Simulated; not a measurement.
{"formula": "AlMoO3", "space_group": "P2_1/m", "property": "vacancy", "of": {"defect": "Al vacancy", "charge": 0}, "method": {"name": "r²SCAN+U (U = 2.7 eV on Mo) supercell, relaxed in a fixed cell", "program": "our DFT code", "known_error": ""}, "notes": ["It is in an antiferromagnetic supercell of 120 atoms that repeats every 10.2 Å.", "In the compound the chemical potential of Al is at most its element's, and wherever it is lower, the vacancy costs less by as much.", "Only the neutral defect was calculated, though in a crystal with a gap a charged one may cost less.", "The remaining notes are on the crystal's structure and ground state.", "In r²SCAN+U, our DFT code puts Mo₂O₃, of which our lists have no measured sample, 0.2 eV per Mo below a mixture of Mo and MoO₂, with the metal at its fitted energy. VASP, whose U acts on other orbitals, puts it 0.1 eV above. So the energy of a reaction in which trivalent Mo changes its valence is unsure by a few tenths of an eV per Mo, which can bear on the energy above the hull.", "The gap in r²SCAN+U may be too narrow, but a U on Mo or W can also open a gap in a crystal that is really a metal.", "r²SCAN+U can choose the wrong magnetic order, or give one to a crystal that really has none."], "caution": "The crystal's structure or ground state is in some doubt; see the notes after the results.", "structure": {"cell": {"a": 5.122, "b": 3.305, "c": 7.214, "beta": 102.64}, "sites": [["Al", "2e", -0.0018, 0.25, 0.1674], ["Mo", "2e", 0.5034, 0.25, 0.6748], ["O", "2e", 0.261, 0.25, 0.391], ["O", "2e", 0.6933, 0.25, 0.2356], ["O", "2e", 0.8741, 0.25, 0.891]], "relaxed_in": "r²SCAN+U (U = 2.7 eV on Mo)", "starting_structure": "a calculated one from the Alexandria database"}, "values": {"formation_energy_with_its_atom_put_in_its_element_eV": 6.55, "element_as": "fcc Al (space group Fm-3m)", "change_of_net_moment_muB": 1.0}, "ground_state": {"method": "r²SCAN+U", "program": "our DFT code", "energy_above_hull_meV_per_atom": 89, "magnetic_order": "antiferromagnetic"}, "notes_on_the_results": {"notes": ["Relaxing moves the nearest atoms: 5 O by 0.10 to 0.40 Å outwards. The only distance that shortens by 0.4 Å or more, to under 3.6 Å, is O–O, from 3.08 to 2.63 Å.", "The crystal's gap in r²SCAN+U is 3.44 eV, and the vacancy leaves 3.0 empty states in it, about 1.6 eV above the valence band, and 4.0 empty states in it, about 2.8 eV above the valence band. Further empty levels lie down to about 0.3 eV under the conduction band, and its filled levels lie up to about 0.3 eV above the valence band.", "If Al's charge in the crystal is +3, as was assumed, its vacancy leaves three holes. A U can hold them on single atoms, so relaxations were started with them on chosen atoms, and with none chosen. In the lowest, they go mainly to 1 Mo at 3.0 Å, 1 Mo at 3.5 Å and 1 Mo at 4.0 Å from the empty site. The moment within those atoms' spheres is 1.0 to 1.1 μB, against 1.7 in the crystal. Of the three starts, two ended in that state. The start with none chosen ended with them partly on 1 Mo at 3.0 Å, 1 Mo at 3.5 Å and 1 Mo at 4.0 Å, 4.75 eV higher. No start put a lone hole on a single anion. Other placements may be lower.", "A learned potential (PET-OMat) gave DFT its first guess, and found no other low minimum by pushing the atoms around this vacancy. Four further starting structures for DFT had a new bond between two of the vacancy's anions, or one anion moved into the empty site. One of the first kind gave the lowest form, though those anions moved apart again. Also relaxed: the same site from its first guess, 0.09 eV higher (its largest move is O's 0.38 Å); the same site from a starting structure with an anion in the empty site, 4.75 eV higher (its largest move is O's 1.03 Å and its shortest new contact is O–O at 1.51 Å).", "The remaining notes are on the crystal's structure and ground state.", "A U works against bonds between atoms of Mo or W, and favours moments in their place. In this crystal, atoms of Mo or W have moments, and their polyhedra share edges or faces. Not all such neighbours really bond. But if these do, their moments, their couplings and the gap may be false, and a form with shorter bonds may be more stable. An oxide may also seem much more stable than it is: of 36 with such moments, the U lowered the energy above the hull in 28, and by over 100 meV per atom in 11."]}, "run_times": {"this_property": ["The learned potential PET-OMat, relaxations of a supercell with a vacancy (119 atoms, 1 defect position): 84 s on 16 vCPUs (AMD EPYC).", "Our DFT code, r²SCAN+U relaxation in a fixed cell, 16 runs (5 k-points, spin-polarised): from 1.8 min (120 atoms, 5 steps) to 11 min (119 atoms, 26 steps) on 16 vCPUs, summing to 87 min.", "Our DFT code, r²SCAN+U single point (20 atoms, 30 k-points, spin-polarised): 13 s on 4 vCPUs (AMD EPYC).", "Our DFT code, r²SCAN+U single point, 3 runs (spin-polarised): from 8 s (20 atoms, 72 k-points) to 1.9 min (119 atoms, 12 k-points) on 16 vCPUs, summing to 3.8 min.", "Together these used 25 vCPU-hours.", "Its runs, timed or not, include those on the perfect crystal, but not any shared ones behind its element's energy."]}}